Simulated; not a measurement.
{"formula": "Cu2ZnSnSe4", "space_group": "I-42m", "property": "point defect", "of": {"defect": "N on Se's site"}, "method": {"name": "HSE06 supercell at one k-point, with the atoms held where r²SCAN left them after a search in PBEsol, and corrected for its size", "program": "VASP 6.6.1, with our DFT code for the band gap and the permittivities, our DFT code for the step to the valence-band top, and pydefect 0.10.1 for the correction", "known_error": "Only two deep acceptors' levels were checked, which were 0.06 and 0.13 eV deeper than measured; those tests had no host whose gap r²SCAN closes. Any check of this hybrid's levels against measurement, here or in the notes, used r²SCAN's step from the supercell's highest filled level to the valence-band top. None was repeated with the hybrid's own step, which is used here. That step is calculated in our DFT code, and is taken to be the same in VASP."}, "notes": ["Charges from +1 to −1 were calculated, in a supercell of 48 atoms whose images lie 10.7 Å apart. There, at one mean-value k-point, away from Γ, VASP relaxed six defect structures with PBEsol, and then, with r²SCAN, the best at each charge that the defect held. A relaxation stops, often at its first step in the second functional, once it is predicted to gain under 4 meV more in the first or 8 meV in the second, and that gain is counted. One that runs out of steps may have up to 50 meV left. The size correction (after Kumagai and Oba) uses a static permittivity of 10.5 to 11.1 by axis, from our DFT code's perturbation theory with r²SCAN. That functional gives this crystal next to no gap, so the permittivity is a rough one, from a coarse k-mesh that avoids the points of high symmetry, and with the response to a field in HSE06.", "Only the nearest neighbours are listed, so longer bonds may be left out.", "The values leave out spin–orbit coupling.", "The remaining notes are on the crystal's structure and ground state.", "r²SCAN puts Cu's and Ag's filled d levels too high, so such a compound's gap is typically 0.6 to 1.1 eV too narrow, and can close."], "caution": "Some of these results are doubtful; see the notes after them.", "values": {"host_band_gap_eV": 0.61, "stable_charges": [0, -1], "transition_levels": [{"charges": "0/-1", "above_valence_band_eV": null, "below_conduction_band_eV": null}]}, "structure": {"cell": {"a": 5.69, "c": 11.417}, "sites": [["Cu", "4d", 0, 0.5, 0.25], ["Zn", "2a", 0, 0, 0], ["Sn", "2b", 0, 0, 0.5], ["Se", "8i", 0.2411, 0.2411, 0.1342]], "relaxed_in": "r²SCAN", "starting_structure": "a calculated one from the Materials Project"}, "ground_state": {"method": "r²SCAN", "program": "our DFT code", "energy_above_hull_meV_per_atom": 9, "magnetic_order": "none"}, "notes_on_the_results": {"notes": ["VASP then ran HSE06 on two of the defect's structures and on the perfect cell, with the atoms held. Those are the states that were stable in r²SCAN or might become so, and the hybrid hasn't tested any other charge. The valence-band top is the perfect cell's highest level, moved by HSE06's own step from its k-point to the true top, and the gap of 0.6 eV is HSE06's by our DFT code. The step from the perfect cell's highest filled level to the valence-band top is 0.39 eV, by two HSE06 runs in our DFT code on r²SCAN's structures: the perfect supercell at its one k-point, and the crystal's own cell on a k-mesh. Having only one k-point shifts that level, usually downwards through the exact exchange, and counting the step from it cancels that error.", "A carrier that is widely spread in r²SCAN isn't shown to be localised in the hybrid. In so small a cell its exchange with itself and the size correction then make its level too deep, so that isn't settled. In our tests such acceptors came out 0.15 to 0.35 eV deeper than measured.", "As the Fermi level rises through the gap, the defect's charge goes from 0 to −1. (0/−1) isn't settled, and came out 0.19 eV above the valence-band top and 0.42 eV below the conduction-band bottom. No positive state was found to be stable in the gap.", "Counting from the valence-band top, the study from r²SCAN's energies, in the same gap, has (0/−1) shallow, about 0.05 eV from the valence-band top by a hydrogen-like model.", "At a charge of −1, it has 2 Cu at 1.96 Å, 1 Zn at 1.97 Å and 1 Sn at 2.07 Å, where Se had 2 Cu at 2.41 Å, 1 Zn at 2.47 Å and 1 Sn at 2.59 Å. At a charge of 0, with one unpaired electron and 69% of the atoms' spin on two Cu and one N, it has 2 Cu at 1.95 Å, 1 Zn at 1.98 Å and 1 Sn at 2.08 Å, where Se had 2 Cu at 2.41 Å, 1 Zn at 2.47 Å and 1 Sn at 2.59 Å.", "Another form of this crystal is 4 meV per atom lower, so this one may be unstable to a distortion that this supercell can't hold."]}, "run_times": {"this_property": ["Our DFT code, r²SCAN single point (8 atoms, 75 k-points): 9 s on 4 vCPUs (AMD EPYC).", "Our DFT code, HSE06 single point with band energies, 2 runs (8 atoms, 75 k-points): 49 s (bands at 2 k-points) and 58 s (bands at 3 k-points) on 16 vCPUs (AMD EPYC).", "Our DFT code, HSE06 single point (8 atoms, 75 k-points): 31 s on 16 vCPUs (AMD EPYC).", "Our DFT code, r²SCAN single point with band energies (8 atoms, 5×5×5 k-mesh, bands at 4 k-points): 9 s on 4 vCPUs (AMD EPYC).", "Our DFT code, r²SCAN DFPT permittivity and Born charges with their ground state, stopped by an error (8 atoms, 75 k-points): 20 s on 16 vCPUs (AMD EPYC).", "Our DFT code, HSE06 DFPT permittivity and Born charges with their ground state (8 atoms, 75 k-points): 19 min on 32 vCPUs (AMD EPYC).", "Our DFT code, r²SCAN DFPT Γ-point phonons with their ground state (8 atoms, 75 k-points): 11 min on 16 vCPUs (AMD EPYC).", "pydefect, finite-size charge corrections, 6 runs: 2 s each on 4 vCPUs, summing to 12 s.", "Our DFT code, HSE06 single point of the perfect supercell for the step to the valence-band top (48 atoms, 1 k-point): 2.0 min on 16 vCPUs (Intel Xeon).", "Our DFT code, HSE06 single point with band edges for the step to the valence-band top (8 atoms, 125 k-points): 83 s on 16 vCPUs (Intel Xeon).", "Its runs, timed or not, include those on the perfect crystal, and the semilocal search for the defect's structures."]}}